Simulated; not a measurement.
{"formula": "LiBeB14", "space_group": "Imma", "property": "orbital make-up of the electronic states", "method": {"name": "r²SCAN, with Löwdin's projections of the states", "program": "our DFT code", "known_error": "In our tests on 61 crystals, our DFT code and VASP agreed within 0.05 eV on a centre and 1 point on a share nine times in ten, but another choice of orbitals often changes a share by 10 to 60% of itself, and typically moves a centre by 0.1 eV, or by 0.3 for an early metal's d and 0.7 for a metal's p."}, "notes": ["Our DFT code projects the states on free atoms' orbitals, made orthogonal by Löwdin's method, and our own script averages over energy, so counts and shares are approximate.", "A shell's centre is the mean energy of the middle 80% of its filled states, over all its element's atoms, and its marks are the means around their 10% and 90% points. Its count includes its share of the bonds, so a formally empty shell has one too.", "Energies are from the Fermi level, and states are counted down to −17 eV. A shell may have gaps between its marks, so its centre is a mean and needn't be a level. Weight in a distant band can pull a mark far out, and the centre too.", "Densities of states are of both spins, and are converged to about 5%, except beside narrow peaks and in dips. Those at the Fermi level are averaged over about 0.1 eV, so beside a steep edge they take in its tail.", "The rest of the states lies in shells that aren't named, such as most elements' outer s, or in no orbital, as between the atoms. Most metals' empty p shells aren't projected on, so their neighbours' counts and shares take in part of that weight."], "structure": {"cell": {"a": 5.722, "b": 10.193, "c": 8.091}, "sites": [["Li", "4e", 0, 0.25, 0.6491], ["Be", "4c", 0.25, 0.25, 0.25], ["B", "8h", 0, 0.0887, 0.1688], ["B", "8h", 0, 0.161, 0.3723], ["B", "8h", 0, 0.1674, 0.9674], ["B", "16j", 0.1608, 0.0627, 0.8362], ["B", "16j", 0.2488, 0.0812, 0.4551]], "relaxed_in": "r²SCAN", "starting_structure": "a calculated one from the Alexandria database"}, "values": {"filled_shells": {"B 2p": {"electrons_per_atom": 2.4, "centre_eV": -4.53, "lower_mark_eV": -10.8, "upper_mark_eV": -0.9}}, "states_at_the_fermi_level_per_eV_per_atom": 0.15, "mean_states_per_eV_per_atom_in_ranges_from_the_fermi_level": {"−1.5 to 0 eV": 0.28, "−0.3 to 0 eV": 0.16, "0 to 0.3 eV": 0.15, "0 to 1.5 eV": 0.042}, "shares_at_the_fermi_level_percent": {"B 2p": 91, "the rest": 9}, "states_at_the_fermi_level_per_eV_per_atom_of_its_element": {"B 2p": 0.15}}, "ground_state": {"method": "r²SCAN", "program": "our DFT code", "energy_above_hull_meV_per_atom": 7, "magnetic_order": "none"}, "notes_on_the_results": {"notes": ["Within 1.5 eV of the Fermi level the density of states, per eV and atom and averaged over about 0.1 eV, is highest (0.36) at −1.05 eV. Within 1.5 eV of the Fermi level it is lowest (0.000) at +1.35 eV.", "The remaining notes are on the crystal's structure and ground state.", "The ground state's Fermi level lies about 0.6 eV below a gap of about 1.6 eV, with 2 holes between them for every 32 atoms."]}, "run_times": {"this_property": ["Our DFT code, r²SCAN single point with density of states (32 atoms, 8×8×8 k-mesh, 14×14×14 k-mesh for the density of states): 1.8 min on 16 vCPUs (Intel Xeon)."]}}